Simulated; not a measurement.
{"formula": "Ba3Ca2Mg7", "space_group": "R-3m", "property": "electric field gradients and quadrupole couplings", "method": {"name": "r²SCAN", "program": "dft", "known_error": "In our tests on 74 crystals, 83 quadrupole couplings of various elements lay typically 10% from the measured ones, and within 25% four times in five, though small ones can be far off."}, "notes": ["The gradients are for atoms at rest. Vzz is the tensor's principal value of largest size. A coupling is the size of eQVzz/h, for the isotope's tabulated quadrupole moment Q (Stone, IAEA, INDC(NDS)-0833, 2021). A site's number counts its element's sites in the structure's order."], "caution": "Some of these results are doubtful; see the notes after them.", "structure": {"cell": {"a": 6.753, "c": 32.183}, "sites": [["Ba", "3a", 0, 0, 0], ["Ba", "6c", 0, 0, 0.1391], ["Ca", "6c", 0, 0, 0.3323], ["Mg", "3b", 0, 0, 0.5], ["Mg", "18h", 0.1658, 0.8342, 0.42]], "relaxed_in": "r²SCAN", "starting_structure": "a calculated one from the Alexandria database"}, "values": {"sites": {"Ba1": {"Vzz_1e21_V_per_m2": -3.47, "asymmetry": 0.0, "isotope": "137Ba", "quadrupole_coupling_size_MHz": 19.8, "highest_NQR_line_MHz": 9.89}, "Ba2": {"Vzz_1e21_V_per_m2": -0.78, "asymmetry": 0.0, "isotope": "137Ba", "quadrupole_coupling_size_MHz": 4.47, "highest_NQR_line_MHz": 2.24}, "Ca": {"Vzz_1e21_V_per_m2": -0.98, "asymmetry": 0.0, "isotope": "43Ca", "quadrupole_coupling_size_MHz": 0.965, "highest_NQR_line_MHz": 0.207}, "Mg1": {"Vzz_1e21_V_per_m2": -0.25, "asymmetry": 0.0, "Vzz_axis": "along c", "isotope": "25Mg", "quadrupole_coupling_size_MHz": 1.19, "highest_NQR_line_MHz": 0.357}, "Mg2": {"Vzz_1e21_V_per_m2": -0.31, "asymmetry": 0.59, "Vzz_axis": "at 24° to its shortest bond (to Mg)", "isotope": "25Mg", "quadrupole_coupling_size_MHz": 1.51, "highest_NQR_line_MHz": 0.428}}}, "ground_state": {"method": "r²SCAN", "program": "dft", "energy_above_hull_meV_per_atom": 53, "magnetic_order": "none"}, "notes_on_the_results": {"notes": ["At Mg1, a coarser mesh of k-points changes the gradient by 20%.", "At Mg2, a coarser mesh of k-points changes the gradient by 8%.", "At Ba1, Ba2 and Ca, a coarser mesh of k-points may change the gradient by up to a quarter, or by 0.04 × 10²¹ V/m² where it is small."]}, "run_times": {"this_property": ["r²SCAN single point with electric field gradients (12 atoms, 500 k-points): 10 s on 16 vCPUs (AMD EPYC).", "r²SCAN single point with electric field gradients (12 atoms, 256 k-points): 26 s on 4 vCPUs (AMD EPYC).", "Together these used 4.4 vCPU-minutes."]}}